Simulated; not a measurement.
{"formula": "SmZn2", "space_group": "Imma", "property": "phonon-limited electrical resistivity", "method": {"name": "Harmonic phonons and their coupling to the electrons by linear response in r²SCAN, without spin–orbit coupling, and then the Boltzmann equation, whose result our own script scales to the converged plasma energy", "program": "our DFT code", "known_error": "In our tests it gave 0.35 to 1.6 times the measured resistivities of 37 compounds, and typically 0.85 times, but no crystal in those tests has 4f moments."}, "notes": ["The mesh of phonons stands for a supercell 12 Å wide. The electrons' smearing of 0.4 eV, with which the phonons were calculated, can hide a weak charge-density wave. For the sums over the Fermi surface, the phonons and their coupling were interpolated onto a much denser mesh.", "The resistivity that is given without an axis is the inverse of the conductivity's mean over directions, the mean free path is a mean too, and the plasma energy a root mean square.", "The 4f moments of Sm, which would scatter the carriers too, are left out.", "In our tests on 20 superconductors, λ in r²SCAN was typically 1.5 times the value inferred from experiment.", "The remaining notes are on the crystal's structure and ground state.", "Sm is calculated as trivalent, with its 4f electrons held in the core, so their moment and levels are left out. Its PAW file is pslibrary's, regenerated with an added f projector that was set by agreement with VASP."], "caution": "Some of these results are doubtful; see the notes after them.", "structure": {"cell": {"a": 4.517, "b": 7.32, "c": 7.437}, "sites": [["Sm", "4e", 0, 0.25, 0.037], ["Zn", "8h", 0, 0.0527, 0.6653]], "relaxed_in": "r²SCAN", "starting_structure": "a measured one from the Crystallography Open Database"}, "values": {"resistivity_300K_microohm_cm": 57, "resistivity_by_axis_300K_microohm_cm": {"a": 50, "b": 76, "c": 51}, "resistivity_rise_300K_percent_per_K": 0.35, "resistivity_77K_microohm_cm": 11, "resistivity_of_8nm_wire_along_best_of_three_axes_300K_microohm_cm": 62, "current_weighted_mean_free_path_300K_nm": 2.8, "drude_lifetime_300K_fs": 5.7, "electronic_thermal_conductivity_by_wiedemann_franz_300K_W_per_m_K": 13, "plasma_energy_eV": 3.9, "plasma_energy_by_axis_eV": {"a": 4.3, "b": 3.3, "c": 4.0}, "root_mean_square_fermi_speed_1e6_m_per_s": 0.39, "states_of_both_spins_at_fermi_level_per_eV_per_atom": 0.78, "electron_phonon_coupling_lambda": 0.7, "transport_electron_phonon_coupling": 0.74, "phonon_energy_below_which_half_of_the_transport_coupling_lies_meV": 10, "phonon_energy_below_which_half_of_the_resistivity_at_77K_lies_meV": 9.8}, "ground_state": {"method": "r²SCAN", "program": "our DFT code", "energy_above_hull_meV_per_atom": 0, "magnetic_order_without_4f_moments": "none"}, "notes_on_the_results": {"notes": ["In μΩ cm, the resistivity is 1207 times the transport coupling, λ_tr, over the square of the plasma energy in eV, times 0.98 for how fully 300 K excites the phonons, and times 0.98 for the rest: the current favours the states that scatter least, and the bands change within kT of the Fermi level. The rise with temperature and the value at 77 K are by Ziman's formula, which at 77 K lay 10 to 80% above the full Boltzmann equation in our tests.", "The mean free path is so short that a real crystal's resistivity would begin to saturate, below the value given. The wire is a square one along a, the best of three directions at right angles, whose walls scatter every electron diffusely. Wires in other directions may differ: in our two tests on cubic metals, they gave up to 7% more in NiAl, and about twice as much in ReO₃.", "The mean free path isn't scaled to the converged plasma energy, and its convergence with the mesh for the Fermi surface wasn't checked. With an eighth of the points on the mesh for the Fermi surface, the resistivity comes out within 1%, and the wire's differs by under 1%. The full mesh's density of states is within 3% of the converged one. The phonons' own mesh wasn't refined. At q = (0, 0.5, 0.5) and q = (0.5, 0, 0.5) in the reciprocal axes of the cell that is given, where a distortion would double the primitive cell, the phonons are merely interpolated, so an instability there could be missed.", "The remaining notes are on the crystal's structure and ground state.", "Learned potentials relaxed some other structures of this formula and put them higher, and DFT didn't calculate them, so one may still be lower."]}, "run_times": {"this_property": ["Our DFT code, r²SCAN single point, 2 runs (6 atoms): 7 s (75 k-points) and 26 s (768 k-points) on 4 vCPUs (Intel Xeon).", "Our DFT code, r²SCAN relaxation (6 atoms, 320 k-points, 2 steps): 15 s on 4 vCPUs (Intel Xeon).", "Our DFT code, r²SCAN DFPT electron–phonon coupling with its ground state, Boltzmann resistivity and Eliashberg equations (6 atoms, 432 k-points, 16-point q-mesh, 8,192-point fine k- and q-mesh): 50 min on 60 vCPUs (Intel Xeon).", "Together these used 50 vCPU-hours."]}}